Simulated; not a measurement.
{"formula": "Nb4Fe4Si7", "space_group": "I4/mmm", "property": "relaxed structure and formation energy", "method": {"name": "r²SCAN", "program": "dft", "known_error": "On magnetic metals in our tests, it missed measured formation enthalpies by 0.08 eV per atom and volumes by 2% on average. Its competing phases and elements may have used one too. Put on one zero, their energies agreed within 0.13 meV per atom in nine of ten, but about one magnetic run in fifty ended in another state."}, "notes": ["A learned potential took the relaxation's first steps, and DFT finished it. No distortion of lower symmetry was looked for, except any that an order of spins or orbitals brings, so the crystal may be unstable against one.", "The hull is built from a list of measured and predicted phases of these elements, in the same method. Most of those were relaxed by a learned potential and then loosely by DFT, which in a few left the potential's cell as it was.", "In our tests the cohesive energies of 22 transition metals missed by 0.4 eV per atom on average, and a compound carries its elements' errors in proportion.", "The states at the Fermi level are averaged over about 0.1 eV.", "A label such as Nb1 counts that element's sites, in the structure's order.", "The formation energy is relative to bcc Nb, ferromagnetic bcc Fe and diamond Si.", "Our list of phases has no other structure of this formula, so none was compared.", "r²SCAN puts the magnetic metals Cr, Fe and Co too low in energy beside many of their compounds, so one that has been made can seem unstable, most of all where that element is among its competing phases. In our tests, the formation energies of CoSb, Co₂P, Zr₂Co, HfCo₂, FeGe, FeSi and Cr₃Si lay about 0.1 to 0.2 eV per atom above measured ones, but those of Pt's alloys with Cr or Fe (CrPt₃, FePt, FePt₃ and Fe₃Pt) lay about as far below.", "r²SCAN can give a metal moments that are too large, or that the real one lacks, and can choose the wrong order."], "structure": {"cell": {"a": 12.736, "c": 4.887}, "sites": [["Nb", "8h", 0.366, 0.366, 0], ["Nb", "8i", 0.19, 0, 0], ["Fe", "16k", 0.1491, 0.6491, 0.25], ["Si", "4e", 0, 0, 0.2501], ["Si", "8h", 0.2076, 0.2076, 0], ["Si", "8i", 0.4067, 0, 0], ["Si", "8j", 0.2062, 0.5, 0]], "relaxed_in": "r²SCAN", "before_relaxation": {"source": "a calculated one from the Materials Project", "space_group": "I4/mmm", "cell": {"a": 12.591, "c": 5.004}, "sites": [["Nb", "8h", 0.3649, 0.3649, 0], ["Nb", "8i", 0.1922, 0, 0], ["Fe", "16k", 0.1495, 0.6495, 0.25], ["Si", "4e", 0, 0, 0.2506], ["Si", "8h", 0.2091, 0.2091, 0], ["Si", "8i", 0.4057, 0, 0], ["Si", "8j", 0.2029, 0.5, 0]]}}, "values": {"formation_energy_eV_per_atom": -0.528, "energy_above_hull_meV_per_atom": 0, "cohesive_energy_eV_per_atom": 5.67, "band_gap_eV": 0.0, "states_at_fermi_level_per_eV_per_atom": 0.5, "unenhanced_sommerfeld_coefficient_mJ_per_K2_per_mol_of_atoms": 1.17, "density_g_per_cm3": 6.63, "volume_Å3_per_atom": 13.21, "magnetic_order": "antiferromagnetic", "kind_of_order_is_decided_in_this_method": true, "net_moment_μB_per_formula_unit": 0.0, "dimensions_of_bonding": 3, "is_polar": false, "nearest_neighbours_Å": {"Fe–Si": 2.32, "Si–Si": 2.38, "Nb–Si": 2.65}, "neighbours": {"Nb1 and Nb2": "7 Si at 2.65 to 2.85 Å, 4 Fe at 3.03 to 3.05 Å and 6 Nb at 3.06 to 3.42 Å", "Fe": "6 Si (2 at 2.32 and 4 at 2.37 Å), 2 Fe at 2.44 Å and 4 Nb (2 at 3.03 and 2 at 3.05 Å) [distorted icosahedron]", "Si1": "2 Si at 2.44 Å (180° apart) and 8 Nb (4 at 2.70 and 4 at 2.71 Å)", "Si2": "4 Fe at 2.32 Å and 5 Nb (2 at 2.65, 2 at 2.78 and 1 at 2.85 Å)", "Si3": "4 Fe at 2.37 Å, 9 Si (1 at 2.38 and 8 at 2.84 to 2.97 Å) and 1 Nb at 2.76 Å", "Si4": "4 Fe at 2.37 Å, 4 Nb (2 at 2.66 and 2 at 2.78 Å) and 4 Si (2 at 2.84 and 2 at 2.88 Å) [distorted icosahedron]"}, "lowest_mixture_of_other_formulas": [{"formula": "NbFeSi", "space_group": "Pnma", "share_of_atoms": 0.6, "formation_energy_eV_per_atom": -0.565, "structure_is_from": "the Materials Project"}, {"formula": "FeSi2", "space_group": "Cmce", "share_of_atoms": 0.2, "formation_energy_eV_per_atom": -0.284, "structure_is_from": "the Materials Project"}, {"formula": "NbSi2", "space_group": "P6_422", "share_of_atoms": 0.2, "formation_energy_eV_per_atom": -0.535, "structure_is_from": "the Materials Project"}], "energy_above_that_mixture_meV_per_atom": -25}, "run_times": {"relaxation_and_ground_state": ["The learned potential PET-OMat, first guess at the structure, which DFT may not use (30 atoms): 10 s on 4 vCPUs (AMD EPYC).", "r²SCAN single point (30 atoms, 24 k-points, spin-polarised): 29 s on 4 vCPUs (AMD EPYC).", "r²SCAN single point, 18 runs: from 9 s (30 atoms, 135 k-points, light settings) to 1.7 min (60 atoms, 96 k-points, spin-polarised, light settings) on 16 vCPUs (AMD EPYC), summing to 11 min.", "r²SCAN relaxation, 2 runs (30 atoms, 160 k-points, spin-polarised, 6 steps): 45 to 58 s each on 16 vCPUs (AMD EPYC).", "r²SCAN single point, 10 runs (spin-polarised, light settings): from 72 s (60 atoms, 80 k-points) to 19 min (30 atoms, 135 k-points) on 16 vCPUs, summing to 60 min.", "r²SCAN single point, 11 runs (30 atoms, 135 k-points, spin-polarised, light settings): 4.3 to 8.0 min each on 32 vCPUs (AMD EPYC), summing to 69 min.", "r²SCAN single point, with its SCF unconverged, 3 runs (30 atoms, 135 k-points, spin-polarised, light settings): 6.8 to 9.2 min each on 16 vCPUs (AMD EPYC), summing to 24 min.", "r²SCAN relaxation (30 atoms, 160 k-points, spin-polarised, 7 steps): 7.5 min on 16 vCPUs (AMD EPYC).", "r²SCAN single point with band energies (30 atoms, 320 k-points, bands at 121 k-points, spin-polarised): 1.9 min on 16 vCPUs (AMD EPYC).", "Together these used 65 vCPU-hours."]}}